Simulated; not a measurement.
{"formula": "BaPoO3", "space_group": "P2_1/m", "property": "orbital make-up of the electronic states", "method": {"name": "r²SCAN, with Löwdin's projections of the states", "program": "our DFT code", "known_error": "In our tests on 61 crystals, our DFT code and VASP agreed within 0.05 eV on a centre and 1 point on a share nine times in ten, but another choice of orbitals often changes a share by 10 to 60% of itself, and typically moves a centre by 0.1 eV, or by 0.3 for an early metal's d and 0.7 for a metal's p."}, "notes": ["Our DFT code projects the states on free atoms' orbitals, made orthogonal by Löwdin's method, and our own script averages over energy, so counts and shares are approximate.", "A shell's centre is the mean energy of the middle 80% of its filled states, over all its element's atoms, and its marks are the means around their 10% and 90% points. Its count includes its share of the bonds, so a formally empty shell has one too.", "What a shell has below the lowest energy that is counted, as in the 2s bands of N, O and F, is left out, so its count can be short.", "Energies are from the valence-band top, and states are counted down to −12 eV, or −17 for Ba 5p. A shell may have gaps between its marks, so its centre is a mean and needn't be a level. Weight in a distant band can pull a mark far out, and the centre too.", "The shares of the highest filled and the lowest empty state are means over any states that are degenerate with them. Those within 0.3 eV can differ, since a flatter band nearby can outweigh that state.", "The rest of the states lies in shells that aren't named, such as most elements' outer s, or in no orbital, as between the atoms. Most metals' empty p shells aren't projected on, so their neighbours' counts and shares take in part of that weight.", "The empty d shell of Ba is projected on for the shares, and not for the counts.", "The d shell of Ba is wide enough to take in part of the neighbours' states, so its weight in the filled states can be too high.", "These states are calculated without spin–orbit coupling, which would split Ba 5p and Po 6p.", "The remaining notes are on the crystal's structure and ground state.", "Nearly all the compounds of Po from which the hull is built are copies of like elements' compounds, so a missing competing phase is likelier than usual.", "Without spin–orbit coupling, the gap in r²SCAN of a compound of Pb, Bi or Po can be far wider than the real one, as it is in PbTe and Bi₂Te₃.", "With spin–orbit coupling a gap in r²SCAN is usually too narrow, so it needn't be nearer the real one than the gap without."], "caution": "The crystal's structure or ground state is in some doubt; see the notes after the results.", "structure": {"cell": {"a": 4.36, "b": 6.264, "c": 7.338, "beta": 106.22}, "sites": [["Ba", "2e", 0.1711, 0.25, 0.3365], ["Po", "2e", 0.4236, 0.25, 0.8657], ["O", "2e", 0.9221, 0.25, 0.9004], ["O", "4f", 0.3319, 0.0137, 0.6776]], "relaxed_in": "r²SCAN", "starting_structure": "a guess, made by putting other elements into another crystal's structure, with its cell estimated from like compounds, by learned potentials and a fit to DFT's volumes"}, "values": {"filled_shells": {"Ba 5p": {"electrons_per_atom": 5.9, "centre_eV": -11.45, "lower_mark_eV": -11.7, "upper_mark_eV": -10.6}, "Po 6p": {"electrons_per_atom": 1.9, "centre_eV": -4.57, "lower_mark_eV": -6.0, "upper_mark_eV": -2.4}, "O 2p": {"electrons_per_atom": 5.1, "centre_eV": -2.59, "lower_mark_eV": -4.9, "upper_mark_eV": -1.4}}, "shares_within_0.3_eV_of_the_valence_band_top_percent": {"O 2p": 72, "Po 6p": 12, "Ba 5d": 2, "the rest": 15}, "shares_within_0.3_eV_of_the_conduction_band_bottom_percent": {"Po 6p": 49, "O 2p": 31, "Ba 5d": 7, "the rest": 12}, "shares_of_the_highest_filled_state_percent": {"O 2p": 71, "Po 6p": 11, "Ba 5d": 2, "the rest": 16}, "shares_of_the_lowest_empty_state_percent": {"Po 6p": 48, "O 2p": 32, "Ba 5d": 8, "the rest": 12}}, "ground_state": {"method": "r²SCAN", "program": "our DFT code", "energy_above_hull_meV_per_atom": 24, "magnetic_order": "none"}, "notes_on_the_results": {"notes": ["The highest energy at which Ba 5p holds most of the states is −10.82 eV, with no empty range between that and the next filled states.", "The remaining notes are on the crystal's structure and ground state.", "The crystal lies 24 meV per atom above another structure of this formula, one built by analogy with a form of BaPbO₃, in space group I4/mcm."]}, "run_times": {"this_property": ["Our DFT code, r²SCAN single point with density of states, 2 runs (10 atoms, 96 k-points, 936-point k-mesh for the density of states): 23 to 32 s each on 16 vCPUs (Intel Xeon).", "Of these, the runs added for the analysis of the shells (methods run: r²SCAN) used 6.1 vCPU-minutes.", "Of these, the runs added for the analysis of the band edges (methods run: r²SCAN) used 8.5 vCPU-minutes.", "A calculation may also rest on runs that weren't added for it."]}}